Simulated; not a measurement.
{"material": "P6/mmm BaAg₅(0001) on P4₂/mnm TaO₂(100)", "family": "joints between two conductors", "design": {"substrate": "TaO2", "film": "BaAg5", "fit": 1}, "method": "One abrupt interface between two stoichiometric slabs in vacuum, at 0 K, with the film strained to the substrate. Indices are on the axes of each space group's standard setting. Each crystal was relaxed beforehand in r²SCAN+rVV10 in VASP. The learned potential PET-MAD ranked its faces and endings, and with D3 chose the arrangement, and but for magnetic metals and some other magnets set the film's thinning and inner displacements and each slab's far face, which DFT holds as they are. r²SCAN+rVV10 in our DFT code (PAW, 480 eV, dipole correction) relaxed up to 6 Å on each side of the interface, and the same atoms of each slab alone, for up to three pairs of endings. The values are those of the pair with the highest work of separation less the cost of its two cuts, which is the potential's less what the bare slabs gain in DFT.", "check_against_measurements": {"summary": "The works were compared with published values for 30 pairs. The 6 pairs of solid elements, whose values rest on estimated surface energies, were 0.27 J/m² off (root mean square), but the 24 of a metal on a carbide, nitride or boride, mostly measured as liquid drops and then raised by 28% (the median by which the solid metals' calculated surface energies exceed their liquids' measured surface tensions), were 1.3 J/m² too high on average, and their differences hardly beat predicting none (1.15 against 1.26 J/m²). The work functions of 41 faces, nearly all of elements, were 0.31 eV off, and 0.11 eV too low on average. Works between other compounds, and the distance, are unchecked. About a fifth of the library was added after this comparison: most of its magnets, ordered alloys and semimetals, every crystal of over 24 atoms, and those with Pr, Nd or a noble gas.", "properties": {"work of separation": {"bar": "missed, with an error in a change of 1.18 J/m², against a bar of 0.45 and 1.44 for predicting no change", "least_change_taken_as_resolved": "1.45 J/m²"}, "contact potential": {"bar": "missed, with an error in a change of 0.41 eV, against a bar of 0.30 and 0.82 for predicting no change", "least_change_taken_as_resolved": "0.45 eV"}}}, "warnings": ["Nothing tests how far the two crystals would react in time, or whether this interface could be grown. Other faces, endings or oxygen contents can give very different values."], "substrate": {"formula": "TaO2", "space_group": "P4_2/mnm", "lattice_lengths_A": [4.948, 4.948, 2.853], "face": "(100)", "cells_in_the_ending": 1, "outer_planes_before_relaxing": "O, Ta at 1.1 Å, O at 2.1 Å, O at 2.5 Å", "on_the_relaxed_bare_face": "each element's outermost atom lies at a depth of 0.0 Å for O and 1.0 Å for Ta", "bare_work_function_eV": 4.35}, "film": {"formula": "BaAg5", "space_group": "P6/mmm", "lattice_lengths_A": [5.825, 5.825, 4.541], "face": "(0001)", "cells_in_the_ending": 1, "outer_planes_before_relaxing": "BaAg₂, Ag₃ at 2.3 Å", "on_the_relaxed_bare_face": "each element's outermost atom lies at a depth of 0.0 Å for Ba and 0.4 Å for Ag", "note": "The lattice lengths are the unstrained crystal's, and the bare levels the strained film's.", "bare_work_function_eV": 2.82}, "fit": "1 cell of BaAg₅(0001) on 2 of TaO₂(100), with [2-1-10] along [001], in 28.2 Å² and 48 atoms; the film is strained by −1.9% and −2.0% in the plane and +2.0% along its normal", "values": {"work_of_separation_J_per_m2": 1.13, "shortest_distance_across_A": 2.59, "contact_potential_eV": -1.53}, "standard_errors": {}, "definitions": {"work_of_separation_J_per_m2": "The energy to part the interface into two relaxed slabs, with the film still strained.", "shortest_distance_across_A": "The shortest distance between an atom of the substrate and one of the film.", "contact_potential_eV": "The film's work function less the substrate's, on the bare faces that join."}, "search": ["the learned potential PET-MAD, with D3's dispersion, relaxed 32 placings of 2 pairs of endings, and has a work of separation of 1.00 J/m² for this one", "TaO₂ ends, before relaxing and in one cell of its face, in O, Ta at 1.1 Å, O at 2.1 Å, O at 2.5 Å", "BaAg₅ ends, before relaxing and in one cell of its face, in BaAg₂, Ag₃ at 2.3 Å"], "other_endings": ["in the same DFT with BaAg₅ ending in Ag₃, BaAg₂ at 2.3 Å, which ranks 0.60 J/m² behind: contact potential −0.14 eV and work of separation 0.52 J/m², with a bare work function of 4.21 eV for BaAg₅ and Ag–O nearest across (its joined cell's furthest atom, of O, moved 0.97 Å)"], "bonding": "shortest distance across 2.59 Å (Ba–O, the film's atom first); contacts within 1.17 times their covalent radii and 0.7 Å of both atoms' shortest: Ba–O 7.1 per nm² at 2.59 Å, Ag–Ta 3.5 per nm² at 2.79 Å", "structure": {"cell_A": [[-5.707, 0.0, 0.0], [-2.853, -4.948, 0.0], [0.0, 0.0, 40.32]], "symbols": "O Ta O O Ta O O Ta O O Ta O O Ta O O Ta O O Ta O O Ta O O Ta O O Ta O Ag Ag Ag Ba Ag Ag Ag Ag Ag Ba Ag Ag Ag Ag Ag Ba Ag Ag", "substrate_atoms": 30, "positions_from_the_learned_potential_A": [[-4.28, -4.56, 7.38], [-2.85, -0.05, 8.62], [-4.28, -1.33, 9.31], [-5.71, -3.67, 9.97], [-4.28, -2.49, 11.0], [-5.71, -1.33, 11.97], [-4.28, -3.85, 12.42], [-2.85, 0.0, 13.46], [-4.26, -1.14, 14.41], [-5.71, -3.55, 15.0], [-4.16, -2.44, 15.96], [-5.71, -1.17, 16.62], [-4.45, -3.51, 17.7], [-5.71, -4.75, 18.75], [-4.45, -0.74, 19.0], [-7.13, -4.56, 7.38], [-5.7, -0.05, 8.62], [-1.42, -1.33, 9.31], [-2.86, -3.67, 9.97], [-7.13, -2.49, 11.0], [-2.86, -1.33, 11.97], [-7.14, -3.85, 12.42], [0.0, 0.0, 13.46], [-1.45, -1.15, 14.4], [-2.86, -3.58, 14.82], [-1.56, -2.43, 15.96], [-2.86, -1.18, 16.9], [-6.97, -3.51, 17.7], [-2.86, -4.66, 17.83], [-1.26, -0.74, 19.0], [-2.85, -1.15, 32.93], [-7.12, -3.63, 32.94], [-4.27, -3.63, 32.93], [-5.69, -1.15, 30.79], [-5.69, -4.45, 30.64], [-2.84, -2.8, 30.64], [-2.84, -1.16, 28.35], [-7.12, -3.63, 28.35], [-4.27, -3.63, 28.35], [-5.69, -1.16, 26.01], [-5.69, -4.47, 26.04], [-2.85, -2.78, 26.04], [-2.84, -1.16, 23.66], [-7.13, -3.62, 23.76], [-4.26, -3.62, 23.75], [-5.69, -1.18, 21.23], [-5.71, -4.32, 21.46], [-2.83, -2.96, 21.33]], "relaxed_positions_A": [[-4.28, -4.56, 7.38], [-2.85, -0.05, 8.62], [-4.28, -1.33, 9.31], [-5.71, -3.67, 9.97], [-4.28, -2.49, 11.0], [-5.71, -1.33, 11.97], [-4.28, -3.85, 12.42], [-2.85, 0.0, 13.46], [-4.26, -1.13, 14.41], [-5.71, -3.59, 14.96], [-4.14, -2.46, 15.97], [-5.71, -1.17, 16.62], [-4.47, -3.57, 17.67], [-5.71, -4.76, 18.76], [-4.47, -0.72, 19.06], [-7.13, -4.56, 7.38], [-5.7, -0.05, 8.62], [-1.42, -1.33, 9.31], [-2.86, -3.67, 9.97], [-7.13, -2.49, 11.0], [-2.86, -1.33, 11.97], [-7.14, -3.85, 12.42], [0.0, 0.0, 13.46], [-1.45, -1.14, 14.41], [-2.86, -3.58, 14.77], [-1.58, -2.46, 15.96], [-2.86, -1.22, 16.99], [-6.95, -3.57, 17.67], [-2.86, -4.7, 17.8], [-1.24, -0.72, 19.07], [-2.85, -1.09, 33.0], [-7.13, -3.56, 33.0], [-4.28, -3.56, 33.0], [-5.7, -1.09, 30.86], [-5.7, -4.39, 30.7], [-2.84, -2.74, 30.7], [-2.84, -1.09, 28.41], [-7.12, -3.56, 28.41], [-4.27, -3.56, 28.41], [-5.71, -1.09, 26.05], [-5.69, -4.4, 26.1], [-2.87, -2.73, 26.12], [-2.85, -1.08, 23.76], [-7.14, -3.55, 23.83], [-4.28, -3.54, 23.83], [-5.7, -1.1, 21.31], [-5.7, -4.27, 21.51], [-2.85, -2.82, 21.5]], "largest_force_eV_per_A": 0.032}, "run_times": ["structure search with the learned potential PET-MAD and D3 (48 atoms): 104 s on 16 vCPUs (AMD EPYC).", "r²SCAN+rVV10 relaxation of a slab in our DFT code, 5 runs (18 to 48 atoms): 39 to 292 s each on 16 vCPUs (Intel Xeon).", "r²SCAN+rVV10 single point of a slab in our DFT code, 5 runs (18 to 48 atoms): 51 to 194 s each on 16 vCPUs (Intel Xeon)."]}